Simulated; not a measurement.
{"material": "amorphous SiO₂/largely crystalline HfO₂ with an oxide layer of 75% Li and 25% Ta", "family": "dipole layers between amorphous silica and largely crystalline hafnia", "design": {"dopant": "Ta", "codopant": "Li", "share": 75}, "added_cations_1e14_per_cm2": {"Li": 5.44, "Ta": 1.81}, "method": "Learned potentials made this structure. NEP89 quenched the two films, and PET-MAD relaxed them, and then, with every mass set to 25 u, melted the middle of the stack at 5000 K, held it at 3200 K for 4.5 ps, cooled it to 1400 K in 9 ps and then to 100 K, and relaxed it. r²SCAN at 500 eV (PAW, Γ point, dipole correction) then relaxed it for up to 12 steps, towards 0.12 eV/Å. Atoms tagged 0 stayed where the potentials put them, and those tagged 2 moved as one body. The undoped stacks' and crystalline oxides' values were calculated beforehand in the DFT code, with the same PAW files. A threshold shift is the vacuum step of a blank, which is the same stack with a layer of HfO₂, less this stack's.", "check_against_measurements": "This method missed its check: for six elements, differences between mean shifts were 0.32 V off, where 0.25 was allowed and predicting no change gives 0.44. That supports a large change's direction, and not its size. The other quantities are unchecked. No measured shift was compared for Li.", "limits": "There is no silicon channel, gate metal or fixed charge, and the layer was put at the interface by hand. The potentials have no explicit long-range electrostatics. PET-MAD's energies favour large dipoles more than r²SCAN's do, so it probably exaggerates differences between layers. The slab's free faces can set its gap. The melt's height is fixed by an assumed volume for each oxide, which the added thickness mostly repeats.", "note": "This is one small glass. Its step scatters from glass to glass by 0.6 to 1.2 V, depending on the layer, so only the mean of many is a prediction. A state's shares are as the DFT code divides it among the atoms, and another division would give other shares.", "zero_of_the_shifts": "The blank only adds HfO₂ to HfO₂, which should shift nothing, yet its vacuum step lies 0.26 ± 0.05 V from that of the stack with no layer, for an unknown cause. So the zero of these shifts is unsure by about that much, and those from the blank were mostly more negative than the measured ones.", "threshold_shift_of_all_cells_V": {"mean": -0.899, "standard_error": 0.077, "cells": 127, "mean_from_the_stack_with_no_layer": -0.644}, "r2SCAN": {"vacuum_step_hafnia_less_silica_eV": -0.839, "slab_gap_eV": 4.392, "highest_filled_state_shares": {"O": 0.95, "Si": 0.0, "Hf": 0.05, "Li": 0.0, "Ta": 0.0}, "lowest_empty_state_shares": {"O": 0.38, "Si": 0.01, "Hf": 0.18, "Li": 0.01, "Ta": 0.41}, "threshold_shift_V": -0.55, "largest_force_left_eV_per_angstrom": 0.114, "dopants": {"Li": {"effective_coordination_number": 2.97, "oxygen_bond_angstrom": 1.96, "share_of_its_oxygens_on_Si": 0.29, "share_of_its_oxygens_on_Hf": 0.82}, "Ta": {"effective_coordination_number": 5.56, "oxygen_bond_angstrom": 1.979, "share_of_its_oxygens_on_Si": 0.25, "share_of_its_oxygens_on_Hf": 0.75}}, "Si_O_Si_bridges": 45, "oxygens_on_one_Si": 7, "O_O_bonds": 0}, "structure_from_the_learned_potentials": {"cell_angstrom": [10.5, 10.5, 28.0], "elements": "O O O Si O O Si Si O O O O O O Si O O Si Si O O O Si O O Si Si Si Si O O O Si Si O O O O O O O O O Si O Si O O O O O O Si Si Si O Si O Si O Si O O Si O Si Si O O O O O O O Hf O O O Hf O O O Hf O O O O Hf Hf Hf O Hf Hf Hf O Hf Hf O Hf O Hf Hf O O O Hf Hf O O O O O Hf O O O Hf O O O Hf Hf O Hf O Hf Hf O O O O O O O O O Hf O O O O O O O Li Li Ta Ta Li O O O Li Li O O O O Li O", "tags": "0010101110110011100001100000111101010111100011001100110001111111000011002121222112111212221121211121112122122111121222122221211111122211222212121111111111111111", "positions_angstrom": [[1.993, 1.491, 8.83], [4.124, 2.274, 7.433], [0.564, 1.928, 13.324], [9.264, 4.665, 5.909], [8.635, 0.497, 10.759], [5.684, 2.677, 5.402], [6.174, 9.84, 8.668], [3.523, 3.831, 11.179], [8.917, 2.854, 9.388], [8.797, 4.752, 7.463], [6.341, 9.764, 15.106], [0.808, 5.823, 9.758], [2.145, 7.383, 7.893], [10.11, 0.345, 8.585], [6.351, 4.877, 10.968], [7.573, 4.713, 11.981], [3.602, 3.537, 9.604], [0.971, 0.713, 7.823], [4.201, 2.12, 5.827], [4.209, 0.537, 5.465], [8.827, 8.846, 5.918], [0.357, 1.671, 10.748], [9.569, 1.398, 9.797], [0.707, 1.694, 6.54], [6.186, 9.282, 5.898], [2.077, 8.446, 6.66], [9.853, 7.606, 6.228], [4.667, 9.713, 6.286], [7.254, 10.387, 11.274], [8.541, 6.316, 14.105], [9.243, 3.842, 13.717], [6.81, 4.516, 9.441], [0.854, 7.152, 8.858], [1.087, 5.594, 11.361], [7.365, 2.613, 7.532], [5.118, 3.982, 11.606], [4.688, 10.034, 7.874], [2.334, 9.627, 11.848], [10.495, 9.024, 12.629], [0.786, 8.426, 9.938], [4.455, 10.417, 13.181], [10.065, 7.369, 7.855], [2.804, 2.816, 5.254], [7.881, 3.848, 8.45], [6.193, 0.226, 10.043], [5.818, 0.34, 13.953], [1.689, 9.894, 7.265], [1.978, 3.761, 7.531], [1.474, 7.107, 12.05], [5.907, 6.408, 10.97], [3.549, 8.567, 5.985], [7.71, 10.076, 7.922], [1.069, 2.512, 11.906], [1.106, 8.613, 11.507], [2.926, 2.761, 8.4], [8.186, 3.61, 5.236], [1.425, 3.113, 6.146], [6.158, 8.261, 9.094], [8.78, 5.149, 12.944], [6.411, 9.463, 17.934], [5.983, 7.971, 10.678], [0.774, 4.018, 15.461], [6.932, 0.474, 12.742], [3.779, 9.153, 12.449], [9.304, 6.249, 5.492], [7.235, 2.443, 5.91], [7.643, 9.903, 6.311], [7.726, 0.898, 5.62], [0.626, 4.052, 11.759], [2.746, 5.202, 11.465], [0.268, 4.088, 5.575], [0.856, 7.983, 5.677], [8.338, 4.86, 22.712], [9.168, 8.432, 19.012], [1.794, 3.107, 22.336], [9.99, 2.908, 17.162], [8.336, 1.361, 22.708], [0.322, 10.109, 20.95], [9.709, 8.358, 21.237], [6.52, 4.336, 14.994], [3.924, 8.32, 19.114], [0.32, 3.11, 20.949], [3.65, 6.544, 14.824], [4.067, 9.682, 16.753], [9.766, 4.724, 19.051], [3.045, 10.115, 20.753], [7.504, 4.272, 17.306], [1.794, 10.108, 22.338], [1.795, 6.607, 22.332], [7.045, 6.608, 22.34], [10.047, 8.63, 15.325], [3.572, 3.07, 18.561], [4.46, 8.36, 21.234], [7.969, 10.308, 18.677], [3.089, 8.36, 22.704], [0.366, 0.937, 17.54], [10.277, 8.212, 17.324], [9.227, 10.142, 17.159], [7.041, 3.108, 22.336], [1.288, 9.616, 17.905], [8.514, 3.141, 18.62], [0.345, 4.958, 17.308], [0.646, 1.359, 22.764], [3.614, 4.671, 14.37], [3.089, 4.858, 22.702], [9.708, 1.358, 21.237], [3.246, 10.175, 18.493], [5.897, 8.362, 22.764], [5.57, 3.107, 20.946], [0.489, 0.994, 15.564], [4.641, 3.003, 16.924], [8.335, 1.883, 15.333], [6.506, 2.707, 16.168], [3.047, 6.61, 20.748], [4.603, 8.622, 11.174], [5.573, 6.61, 20.95], [4.456, 1.358, 21.236], [0.648, 4.861, 22.762], [9.441, 6.331, 16.668], [8.296, 10.109, 20.753], [7.044, 10.108, 22.336], [9.706, 4.859, 21.237], [8.339, 8.358, 22.71], [7.39, 5.898, 15.88], [0.648, 8.356, 22.763], [3.134, 6.475, 18.557], [10.45, 7.377, 13.887], [4.398, 1.255, 19.157], [2.151, 1.599, 18.096], [3.633, 8.011, 13.542], [6.766, 7.127, 17.334], [8.295, 6.608, 20.754], [0.323, 6.608, 20.942], [5.896, 4.858, 22.761], [9.557, 1.327, 19.151], [4.343, 4.922, 19.153], [4.46, 4.858, 21.232], [5.894, 1.358, 22.763], [3.042, 3.104, 20.749], [3.087, 1.36, 22.712], [3.943, 7.034, 16.784], [8.292, 3.112, 20.752], [1.546, 6.564, 14.728], [5.575, 10.11, 20.944], [7.786, 6.979, 18.958], [3.232, 3.51, 15.747], [5.563, 8.503, 16.504], [10.057, 2.598, 14.955], [5.209, 3.733, 13.754], [1.192, 6.823, 17.96], [5.578, 1.791, 14.59], [2.268, 4.512, 17.787], [0.708, 0.044, 13.798], [1.751, 4.712, 14.055], [5.773, 7.08, 15.068], [9.952, 6.01, 12.179], [2.724, 2.578, 11.873], [7.224, 8.748, 11.416], [8.526, 10.292, 15.41], [7.231, 1.674, 17.971]]}, "structure_after_r2SCAN": {"cell_angstrom": [10.5, 10.5, 28.0], "elements": "O O O Si O O Si Si O O O O O O Si O O Si Si O O O Si O O Si Si Si Si O O O Si Si O O O O O O O O O Si O Si O O O O O O Si Si Si O Si O Si O Si O O Si O Si Si O O O O O O O Hf O O O Hf O O O Hf O O O O Hf Hf Hf O Hf Hf Hf O Hf Hf O Hf O Hf Hf O O O Hf Hf O O O O O Hf O O O Hf O O O Hf Hf O Hf O Hf Hf O O O O O O O O O Hf O O O O O O O Li Li Ta Ta Li O O O Li Li O O O O Li O", "tags": "0010101110110011100001100000111101010111100011001100110001111111000011002121222112111212221121211121112122122111121222122221211111122211222212121111111111111111", "positions_angstrom": [[1.993, 1.491, 8.83], [4.124, 2.274, 7.433], [0.585, 1.877, 13.3], [9.264, 4.665, 5.909], [8.63, 0.494, 10.752], [5.684, 2.677, 5.402], [6.174, 9.825, 8.661], [3.522, 3.822, 11.169], [8.917, 2.854, 9.383], [8.797, 4.752, 7.463], [6.325, 9.683, 15.076], [0.8, 5.809, 9.735], [2.145, 7.383, 7.893], [10.11, 0.345, 8.585], [6.347, 4.858, 10.956], [7.578, 4.684, 11.951], [3.606, 3.547, 9.591], [0.971, 0.713, 7.823], [4.201, 2.12, 5.827], [4.209, 0.537, 5.465], [8.827, 8.846, 5.918], [0.359, 1.66, 10.731], [9.562, 1.396, 9.794], [0.707, 1.694, 6.54], [6.186, 9.282, 5.898], [2.077, 8.446, 6.66], [9.853, 7.606, 6.228], [4.667, 9.713, 6.286], [7.262, 10.35, 11.257], [8.535, 6.26, 14.081], [9.227, 3.775, 13.696], [6.8, 4.51, 9.424], [0.854, 7.152, 8.858], [1.078, 5.568, 11.34], [7.365, 2.613, 7.532], [5.117, 3.961, 11.592], [4.688, 10.034, 7.874], [2.34, 9.592, 11.82], [10.491, 9.001, 12.619], [0.778, 8.42, 9.926], [4.445, 10.357, 13.17], [10.065, 7.369, 7.855], [2.804, 2.816, 5.254], [7.881, 3.848, 8.45], [6.193, 0.199, 10.04], [5.813, 0.266, 13.934], [1.689, 9.894, 7.265], [1.978, 3.761, 7.531], [1.449, 7.084, 12.023], [5.897, 6.385, 10.957], [3.549, 8.567, 5.985], [7.71, 10.076, 7.922], [1.083, 2.482, 11.892], [1.098, 8.597, 11.497], [2.926, 2.761, 8.4], [8.186, 3.61, 5.236], [1.425, 3.113, 6.146], [6.154, 8.239, 9.058], [8.78, 5.092, 12.931], [6.397, 9.378, 17.888], [5.989, 7.944, 10.645], [0.752, 3.95, 15.431], [6.934, 0.4, 12.733], [3.778, 9.102, 12.42], [9.304, 6.249, 5.492], [7.235, 2.443, 5.91], [7.643, 9.903, 6.311], [7.726, 0.898, 5.62], [0.646, 4.021, 11.754], [2.744, 5.194, 11.441], [0.268, 4.088, 5.575], [0.856, 7.983, 5.677], [8.309, 4.747, 22.671], [9.151, 8.329, 18.97], [1.764, 2.994, 22.295], [9.967, 2.809, 17.114], [8.306, 1.248, 22.667], [0.293, 9.996, 20.91], [9.679, 8.245, 21.196], [6.513, 4.261, 14.957], [3.913, 8.212, 19.069], [0.291, 2.997, 20.908], [3.642, 6.47, 14.777], [4.033, 9.582, 16.708], [9.763, 4.605, 19.018], [3.016, 10.002, 20.712], [7.499, 4.185, 17.275], [1.765, 9.996, 22.298], [1.765, 6.494, 22.291], [7.016, 6.495, 22.299], [10.052, 8.551, 15.3], [3.56, 2.959, 18.518], [4.431, 8.247, 21.194], [7.958, 10.209, 18.63], [3.059, 8.247, 22.664], [0.351, 0.841, 17.497], [10.273, 8.119, 17.297], [9.211, 10.046, 17.118], [7.012, 2.995, 22.296], [1.269, 9.522, 17.865], [8.501, 3.041, 18.58], [0.334, 4.871, 17.28], [0.616, 1.246, 22.724], [3.602, 4.6, 14.331], [3.059, 4.745, 22.662], [9.679, 1.246, 21.196], [3.218, 10.069, 18.454], [5.868, 8.249, 22.724], [5.541, 2.994, 20.906], [0.483, 0.906, 15.523], [4.63, 2.909, 16.882], [8.333, 1.793, 15.29], [6.503, 2.63, 16.133], [3.018, 6.497, 20.708], [4.613, 8.603, 11.139], [5.544, 6.497, 20.909], [4.426, 1.245, 21.196], [0.618, 4.748, 22.721], [9.414, 6.242, 16.654], [8.267, 9.996, 20.713], [7.014, 9.996, 22.296], [9.677, 4.746, 21.196], [8.309, 8.246, 22.669], [7.377, 5.809, 15.864], [0.618, 8.243, 22.722], [3.126, 6.364, 18.515], [10.448, 7.321, 13.855], [4.375, 1.142, 19.115], [2.139, 1.496, 18.041], [3.625, 7.937, 13.486], [6.724, 7.021, 17.308], [8.266, 6.496, 20.713], [0.294, 6.495, 20.902], [5.867, 4.745, 22.721], [9.548, 1.225, 19.11], [4.326, 4.811, 19.112], [4.43, 4.745, 21.192], [5.865, 1.245, 22.722], [3.012, 2.991, 20.709], [3.058, 1.247, 22.672], [3.918, 6.937, 16.745], [8.263, 2.999, 20.712], [1.536, 6.499, 14.7], [5.545, 9.997, 20.903], [7.79, 6.864, 18.909], [3.216, 3.446, 15.724], [5.536, 8.411, 16.475], [10.051, 2.518, 14.926], [5.2, 3.638, 13.732], [1.185, 6.721, 17.926], [5.574, 1.72, 14.562], [2.256, 4.406, 17.737], [0.721, -0.011, 13.807], [1.732, 4.652, 14.034], [5.758, 7.001, 15.029], [9.947, 5.949, 12.149], [2.736, 2.554, 11.847], [7.246, 8.708, 11.365], [8.529, 10.196, 15.357], [7.228, 1.582, 17.918]]}, "run_times": ["melt and quench of 2 cells with the learned potential PET-MAD, 64 runs (160 atoms): 2,686 to 5,239 s each on 4 vCPUs (AMD EPYC, Intel Xeon).", "r²SCAN relaxation, 127 runs (160 atoms): 99 to 911 s each on 16 vCPUs (AMD EPYC, Intel Xeon).", "HSE06 single point, 3 runs (160 atoms): 622 to 738 s each on 16 vCPUs (Intel Xeon)."]}